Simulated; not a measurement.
{"formula": "Cu4Au3Zn4", "space_group": "Immm", "property": "optical response and colour of a metal", "method": {"name": "r²SCAN", "program": "dft", "known_error": "In our tests on 21 metals, its reflectance near 633 nm missed the measured one by 4 percentage points in the median, but by 19 to 28 in copper, TiN and AuAl₂, and in an earlier test by 38 in VN."}, "notes": ["The spectrum is that of independent particles, without local fields or spin–orbit coupling. The free electrons' damping isn't calculated, but taken as 0.1 eV. The transitions between bands are smeared by 0.1 eV, and their lifetimes, which would smooth peaks and dips, are left out.", "A reflectance is a flat surface's at normal incidence, and the colour is that of its mirror reflection in daylight. They and ε are means over polarisations. The film is free-standing and has that mean ε, and the sunlight is AM1.5G. The sphere is far smaller than the wavelength, and a value for a range is a mean over photon energy.", "r²SCAN puts the filled d bands of Cu and Au too high, so any transitions from them begin too low, in a true metal by some tenths of an eV.", "The lowest plasmon is taken as the first energy at which ε₁ rises through zero with an ε₂ under 2, or under 5 if that zero is sharp. The strongest peak of energy loss can lie far higher. Over 8 eV ε₁ often grazes zero, so the plasmon can be many eV wide, and another zero could have counted. Its energy hasn't been tested against measurement."], "values": {"unscreened_plasma_energy_of_free_electrons_eV": 7.22, "least_unscreened_plasma_energy_over_polarisations_eV": 6.88, "polarisation_of_plasmon_and_onset": "along b", "lowest_plasmon_eV": 12.53, "interband_onset_eV": null, "reflectance_percent": {"450 nm": 58, "550 nm": 67, "633 nm": 70, "650 nm": 70}, "permittivity_at_633_nm": {"ε1": -12, "ε2": 14}, "interband_ε2": {"0.5 eV": 88, "0.75 eV": 47, "1 eV": 23, "1.25 eV": 14, "1.5 eV": 13, "2 eV": 12, "3 eV": 8.4, "5 eV": 5.4}, "plasmonic_quality_−ε1/ε2_at_633_nm": 0.86, "colour_CIELAB": {"L*": 85, "a*": 0, "b*": 8, "C*": 8}, "sunlight_absorbed_by_an_opaque_piece_percent": 25, "daylight_through_a_10_nm_film_percent": 32, "width_of_hyperbolic_range_eV": 0.0, "absorption_of_a_small_sphere_in_water_um2_per_um3": {"400 to 700 nm": 22, "700 to 1350 nm": 3.3}, "mean_interband_ε2_from_800_to_2500_nm": 31}, "structure": {"cell": {"a": 2.745, "b": 4.232, "c": 26.458}, "sites": [["Cu", "4i", 0, 0, 0.4544], ["Cu", "4j", 0.5, 0, 0.1841], ["Au", "2a", 0, 0, 0], ["Au", "4j", 0.5, 0, 0.3617], ["Zn", "4i", 0, 0, 0.2666], ["Zn", "4j", 0.5, 0, 0.0917]], "relaxed_in": "r²SCAN", "starting_structure": "a calculated one from the Alexandria database"}, "ground_state": {"method": "r²SCAN", "program": "dft", "energy_above_hull_meV_per_atom": 72, "magnetic_order": "none"}, "notes_on_the_results": {"notes": ["The free electrons' plasma energy is 7.22 eV (6.9 along a, 7.8 along b and 6.9 along c). The plasmon is given for light polarised along b, where the crystal conducts best. With the transitions between bands, the lowest plasmon lies at 12.53 eV, where that polarisation's ε₁ rises through zero and ε₂, with the free electrons' part, is 1.7.", "For light polarised along b, the ε₂ of the transitions between bands is already over 1 at 0.3 eV, the lowest energy that is looked at, so no onset is given. A clear window, in which it stays under 1 just above the plasmon, is looked for only where the plasmon lies under 5 eV.", "At 633 nm, by axis, ε is −4.7 + 19i along a, −14 + 9.9i along b and −16 + 11i along c. Depending on the polarisation, it reflects 58% along a, 76% along b and 78% along c, a contrast of 19 points by the unrounded values.", "The absorption of a small sphere of it in water has no strong, clear peak between 0.5 and 5 eV, but rises to 94 μm² per μm³ by 5 eV. The sphere's plasmon needs ε₁ near −3.5 and a small ε₂."]}, "run_times": {"this_property": ["r²SCAN single point with independent-particle optics (11 atoms, 384 k-points, 192-point k-mesh for the optics, 142 bands, k·p interpolation between the k-points): 5.9 min on 4 vCPUs (Intel Xeon)."]}}